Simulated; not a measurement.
{"formula": "Li2CuCdCl6", "space_group": "C2/c", "property": "Bader charges", "method": {"name": "r²SCAN+U (U = 3 eV on Cu), with Bader's analysis of the density", "program": "our DFT code", "known_error": "In our tests on over 100 crystals, our DFT code's and VASP's mean charges of an element differed by 0.01 e in the median, and by about 0.3 e at most, in perchlorates, where our DFT code's match a calculation with all the electrons."}, "notes": ["Sites are numbered by element in the order of the structure's list, and are given only where an element's atoms differ by 0.05 e or more.", "A Bader charge is not an oxidation state: in a salt it's usually smaller, and in an alloy it also counts how the atoms share the space.", "Our own script averages the atoms' charges, and gives any maximum of the density on a bond between two like atoms of a non-metal or metalloid to those atoms.", "The remaining notes are on the crystal's structure and ground state.", "In our tests on five chlorides and bromides, the gap in r²SCAN with a U was up to 1.5 eV too narrow.", "r²SCAN+U can choose the wrong magnetic order, or give one to a crystal that really has none."], "caution": "The crystal's structure or ground state is in some doubt; see the notes after the results.", "values": {"mean_charges_e": {"Li": 0.9, "Cu": 1.06, "Cd": 1.24, "Cl": -0.68}, "charges_of_unlike_sites_e": {"Cl1": -0.62, "Cl2": -0.68, "Cl3": -0.75}, "mean_basin_volumes_Å3": {"Li": 3.7, "Cu": 11.4, "Cd": 16.0, "Cl": 31.1}}, "structure": {"cell": {"a": 12.356, "b": 11.366, "c": 6.443, "beta": 101.89}, "sites": [["Li", "8f", 0.1788, 0.0815, 0.2993], ["Cu", "4e", 0, 0.7882, 0.25], ["Cd", "4e", 0, 0.4071, 0.25], ["Cl", "8f", 0.1072, 0.244, 0.0766], ["Cl", "8f", 0.1204, 0.4191, 0.6295], ["Cl", "8f", 0.1347, 0.0993, 0.6326]], "relaxed_in": "r²SCAN+U (U = 3 eV on Cu)", "starting_structure": "a calculated one from the Alexandria database"}, "ground_state": {"method": "r²SCAN+U", "program": "our DFT code", "energy_above_hull_meV_per_atom": 49, "magnetic_order": "ferromagnetic", "kind_of_order_is_decided_in_this_method": false}, "notes_on_the_results": {"notes": ["The remaining notes are on the crystal's structure and ground state.", "The magnetic order is undecided, since the lowest states are too close to rank with confidence.", "The gap depends on the order: in r²SCAN+U and on the same k-points, another state, with opposed spins and no net moment, has a gap that is 0.07 eV wider."]}, "run_times": {"this_property": ["Our DFT code, r²SCAN+U single point with Bader charges (20 atoms, 108 k-points, spin-polarised): 2.1 min on 16 vCPUs (Intel Xeon)."]}}